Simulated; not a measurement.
{"formula": "SrCeO2I", "space_group": "Cmcm", "property": "Bader charges", "method": {"name": "r²SCAN+U (U = 1 eV on Ce), with Bader's analysis of the density", "program": "our DFT code", "known_error": "In our tests on over 100 crystals, our DFT code's and VASP's mean charges of an element differed by 0.01 e in the median, and by about 0.3 e at most, in perchlorates, where our DFT code's match a calculation with all the electrons."}, "notes": ["A Bader charge is not an oxidation state: in a salt it's usually smaller, and in an alloy it also counts how the atoms share the space.", "Our own script averages the atoms' charges, and gives any maximum of the density on a bond between two like atoms of a non-metal or metalloid to those atoms.", "The values leave out spin–orbit coupling.", "The remaining notes are on the crystal's structure and ground state.", "In our tests on UO₂, CeO₂ and CeF₃, the gap in r²SCAN+U was about 1 to 3 eV too narrow (against the measured gaps in Chen and Kaltsoyannis, J. Phys. Chem. C 126, 11426, 2022; Lukens et al., Chemical Science, 2023; and Itoh et al., Journal of Luminescence, 2009).", "r²SCAN+U can choose the wrong magnetic order, or give one to a crystal that really has none."], "caution": "The crystal's structure or ground state is in some doubt; see the notes after the results.", "structure": {"cell": {"a": 5.989, "b": 13.648, "c": 5.955}, "sites": [["Sr", "4c", 0, 0.0826, 0.25], ["Ce", "4c", 0, 0.4262, 0.25], ["O", "8e", 0.2643, 0, 0], ["I", "4c", 0, 0.7521, 0.25]], "relaxed_in": "r²SCAN+U (U = 1 eV on Ce)", "starting_structure": "a calculated one, made by putting other elements into a structure from the Materials Project or the Crystallography Open Database and relaxing it with the learned potential PET-OMat"}, "values": {"mean_charges_e": {"Sr": 1.58, "Ce": 2.0, "O": -1.39, "I": -0.81}, "mean_basin_volumes_Å3": {"Sr": 18.9, "Ce": 21.2, "O": 15.8, "I": 50.0}}, "ground_state": {"method": "r²SCAN+U", "program": "our DFT code", "energy_above_hull_meV_per_atom": 0, "magnetic_order": "ferromagnetic", "kind_of_order_is_decided_in_this_method": false}, "notes_on_the_results": {"notes": ["The remaining notes are on the crystal's structure and ground state.", "The magnetic order is undecided, since the lowest states are too close to rank with confidence."]}, "run_times": {"this_property": ["Our DFT code, r²SCAN+U single point with Bader charges (10 atoms, 192 k-points, spin-polarised): 4.3 min on 4 vCPUs (Intel Xeon)."]}}